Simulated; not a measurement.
{"formula": "InO(OH)", "space_group": "Pmn2_1", "property": "effective masses", "method": {"name": "r²SCAN without spin–orbit coupling or phonons, as the bare bands' conductivity masses, averaged over each edge's carriers at 300 K", "program": "The DFT code and BoltzTraP2 26.3.1", "known_error": "In our tests against HSE06 with spin–orbit coupling, r²SCAN's mean masses were 8% off for the electrons of 12 semiconductors and 13% off for the holes of nine, which were mostly too light."}, "notes": ["A carrier's mass is the harmonic mean over directions.", "The distance to the next band is the least at one k-point, among the states within 0.1 eV of the edge.", "The remaining notes are on the crystal's structure and ground state.", "The gap in r²SCAN is typically 20 to 30% too narrow, by our tests."], "structure": {"cell": {"a": 3.294, "b": 4.604, "c": 5.294}, "sites": [["In", "2a", 0, 0.2261, 0], ["O", "2a", 0, 0.0217, 0.3614], ["O", "2a", 0, 0.4842, 0.6377], ["H", "2a", 0, 0.3065, 0.5227]], "relaxed_in": "r²SCAN", "starting_structure": "a measured one from the Crystallography Open Database"}, "values": {"electron_mass_mₑ": 0.27, "electron_masses_by_direction_mₑ": {"along c": 0.26, "along a": 0.26, "along b": 0.28}, "electron_density_of_states_mass_mₑ": 0.26, "effective_density_of_conduction_states_at_300_K_per_cm3": 3.4e+18, "conduction_bottom_at": "Γ", "distance_to_the_next_conduction_band_eV": 4.8, "hole_mass_mₑ": 2.8, "hole_masses_by_direction_mₑ": {"along c": 1.4, "along a": 4.5, "along b": 6.7}, "hole_density_of_states_mass_mₑ": 4.5, "effective_density_of_valence_states_at_300_K_per_cm3": 2.4e+20, "valence_top_at": "Γ", "distance_to_the_next_valence_band_eV": 0.02}, "ground_state": {"method": "r²SCAN", "program": "dft", "energy_above_hull_meV_per_atom": 0, "magnetic_order": "none"}, "run_times": {"this_property": ["r²SCAN single point with band energies, 5 runs (8 atoms, 120 k-points): from 9 s (bands at 125 k-points) to 12 s (bands at 320 k-points) on 4 vCPUs (AMD EPYC), summing to 53 s.", "BoltzTraP2, band interpolation and Boltzmann transport (8 atoms, 5 bands, 634 irreducible k-points): 10 s on 4 vCPUs (Intel Xeon).", "Together these used 4.2 vCPU-minutes."]}}